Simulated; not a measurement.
{"title": "Selective deposition: the packing of a layer of hexyne [3-hexyne] on amorphous SiO₂ with 4.1 OH per nm²", "series": [{"series": "Selective deposition: a layer of hexyne [3-hexyne] on each surface", "what_changes": "the surface"}, {"series": "Selective deposition: a layer of each inhibitor on amorphous SiO₂ with 4.1 OH per nm²", "what_changes": "the inhibitor"}], "layer": "a layer of C₆H₁₁ from hexyne, held by C–O bonds, in place of some of the face's H", "equation": "hexyne + H* → C₆H₁₁*", "notation": "A star marks what is bound to the surface.", "method": {"slab": "The slab was cut from a glass that the learned potential PET-MAD-S 1.6 quenched from the melt, and that r²SCAN+rVV10 relaxed to zero stress. Its lower part is held, and the cut bonds there are capped with H or OH. That potential chose which silanols to condense, and annealed the top, and r²SCAN+rVV10 then chose among several forms. For this record DFT relaxed all but the 34 held atoms of the slab's 101 (Si₂₉H₁₂O₆₀), in a periodic cell of 12.05 by 12.04 Å at 91° (1.45 nm²) that is 30 Å high.", "dft": "Plane-wave PAW DFT, with a cutoff of 540 eV (around which the plane waves fade out), the Γ point alone, Gaussian smearing of 0.01 eV and a dipole correction. Each gas is one molecule in a box, at the same cutoff. Structures were converged on r²SCAN+rVV10's own forces, nearly always to 0.04 eV/Å, and to 0.1 unless a doubt says otherwise, by our optimiser, in which a learned potential only chooses the next point. Each energy is then a single point with a search for lower electronic states, magnetic ones included. The values in HSE06-D3(BJ), optB88-vdW, rev-vdW-DF2 and ωB97M-V are such single points on r²SCAN+rVV10's structures, and not those methods' own minima or saddles.", "form": "Its form is the product of a first reaction on the clean face: addition of the face's O–H across its C≡C bond.", "search": "Molecules were added one at a time, from 477 starts in all, which the potential PET-MAD (PET-MAD-S 1.6, learned from r²SCAN without spin), with D3(BJ) added, relaxed and ranked. In that search each took the lowest site that was left, and the earlier ones kept theirs, though DFT may have preferred other sites at each coverage. The best were also annealed from 450 K with a second learned potential. At each listed coverage DFT took a few steps from the best few of each search, and relaxed the lowest. A lower packing may exist."}, "known_errors": ["This method's transition states missed our check against measurements: r²SCAN+rVV10 put 18 of 19, mostly of small molecules on silicon and metals, lower against the gas than experiments do, and was off by 0.38 eV on average (76% of their mean size, or 3.7 decades in a rate at 250 °C), and rev-vdW-DF2 by 0.30 eV (59%). A second check judged r²SCAN+rVV10's mean errors by pass marks that we fixed beforehand. Its measurements are mostly of small molecules, and its desorptions mostly of weakly bound ones, near 200 K. The 55 free-energy barriers to desorption from metals were 22% off, mostly too high, which passes, but is no better than guessing one value for all (rev-vdW-DF2 was 30% off, mostly too low, and misses). Without Au and Ag r²SCAN+rVV10's error is 32%, which would miss. The 31 on bare oxides and graphite were 18% off, which passes (rev-vdW-DF2 was 29% off, and misses). The 20 prefactors of desorption were 1.5 decades off, mostly too high, which only just passes, but is no better than guessing one value for all. The 16 free-energy barriers to a first reaction on metals were 26% off, mostly too low, which misses (rev-vdW-DF2 was 26% off, mostly too low, and misses). The 14 free-energy barriers to a layer's decomposition on metals were 51% off, mostly too high, which misses, and is no better than guessing one value for all (rev-vdW-DF2 was 50% off, and misses). The worst was four times too high, in a perfect layer that left its fragments no free site, and 3 more layers gave no value. The 10 chances that a precursor reacts at a collision were 4.2 decades off, too high in 8, which misses, and is no better than guessing one value for all (rev-vdW-DF2 was 4.0 decades off, too high in 8, and misses). About half of those references are our estimates from the dose that saturates a face, whereas the calculation is for its best site. The 12 chances that H₂ or CH₄ reacts at a collision with a metal were 1.6 decades off, too high in 12, which passes (rev-vdW-DF2 was 1.0 decades off, too high in 10, and passes). The 43 full layers' densities were 27% off, which misses. On metals the outcome was right for 42 of 43 molecules that react on heating, and 18 of 27 that leave whole, which misses. Another 5 of its slowest cases hadn't ended. No rate was checked for a precursor of Mo, Ru or Hf, on a native oxide, or for any precursor on a layer.", "Of 30 random early layers that were searched again, twice as hard and from another seed, 28 (nine on conductors) were compared in r²SCAN+rVV10, as the other two had since been given another form. The full layer's count changed in 10 (36%), by one molecule in seven and by two in three, so its density is rough. At the same coverage the mean energy of adding moved by 0.05 eV on average (4% of its mean size), either way. The first molecule's moved by over 0.1 eV in five, and by 0.69 eV (32%) at most.", "This is one patch of 1.5 nm² of one glass, whose sites differ from each other and from other patches'. It has strained small rings, and hollows about 5 Å deep.", "Every molecule takes one form, that of the first on the clean face, and counts only if it lies about as close to the face as that. Later reactions, such as further bonds to the face or cross-links, are left out, as are the barriers to adding each molecule. The cell holds a whole number of molecules, so the density comes in steps of 0.69 per nm². A real layer has disorder and gaps that so small a cell can't show.", "Energies are electronic ones, extrapolated to no smearing, with no zero-point, thermal or entropy terms and no spin–orbit coupling. They hold for this slab and coverage, and the slab's size wasn't varied for this case.", "These are calculated steps on ideal slabs, and no forecast of whether or where a film grows, even where the methods agree. A rule that we built on such steps called 22 of 50 published cases of selective deposition rightly (44%), where always saying “no selectivity” gets 25.", "The SiO₂ slab isn't in its lowest form. The values here count from the slab as it was prepared, unless they say otherwise."], "doubts": ["Some of these results are doubtful; see the notes after them."], "coverages": {"about": "An energy of adding is the equation's, for each molecule that was added since the row before, and is negative where that is favourable. Heights are those of each molecule's top atom above the clean face's four highest heavy atoms. The hidden share and the widest opening (a circle's diameter) are of the molecules' van der Waals spheres, seen from straight above. The spacing is the mean distance to the nearest molecule's foot. Charges are Bader's, for each molecule's largest fragment. All but the energies are r²SCAN+rVV10's.", "in_order": [{"molecules": 0, "per_nm2": 0.0, "protons_on_the_face": {"O–H": 6}, "dipole_e_Å": -0.49, "levels_from_the_vacuum_eV": {"highest_filled": -8.16, "lowest_empty": -1.93}}, {"molecules": 1, "per_nm2": 0.7, "energy_of_adding_eV": {"r²SCAN+rVV10": -1.68, "rev-vdW-DF2": -1.61, "optB88-vdW": -1.79, "HSE06-D3(BJ)": -1.77, "ωB97M-V": -1.64}, "bonds_to_the_face": {"C–O": {"for_each_molecule": 1.0, "mean_Å": 1.39}}, "heights_Å": [3.1], "spacing_Å": 12.0, "hidden_share": 0.23, "widest_opening_Å": 8.8, "charge_e": 0.63, "protons_on_the_face": {"O–H": 5}, "dipole_e_Å": -0.54, "levels_from_the_vacuum_eV": {"highest_filled": -6.2, "lowest_empty": -1.97}}, {"molecules": 2, "per_nm2": 1.4, "bonds_to_the_face": {"C–O": {"for_each_molecule": 1.0, "mean_Å": 1.4}}, "heights_Å": [3.2, 4.0], "spacing_Å": 4.9, "hidden_share": 0.48, "widest_opening_Å": 5.5, "charge_e": 0.63, "protons_on_the_face": {"O–H": 4}, "dipole_e_Å": -0.27, "levels_from_the_vacuum_eV": {"highest_filled": -5.59, "lowest_empty": -1.6}}, {"molecules": 3, "per_nm2": 2.1, "bonds_to_the_face": {"C–O": {"for_each_molecule": 1.0, "mean_Å": 1.39}}, "heights_Å": [3.2, 3.9, 4.7], "spacing_Å": 5.3, "hidden_share": 0.69, "widest_opening_Å": 4.4, "charge_e": 0.63, "protons_on_the_face": {"O–H": 3}, "dipole_e_Å": -0.03, "levels_from_the_vacuum_eV": {"highest_filled": -5.36, "lowest_empty": -1.31}}, {"molecules": 4, "per_nm2": 2.8, "bonds_to_the_face": {"C–O": {"for_each_molecule": 1.0, "mean_Å": 1.39}}, "heights_Å": [3.3, 3.8, 5.2, 5.2], "spacing_Å": 4.3, "hidden_share": 0.81, "widest_opening_Å": 3.5, "charge_e": 0.62, "protons_on_the_face": {"O–H": 2}, "dipole_e_Å": 0.07, "levels_from_the_vacuum_eV": {"highest_filled": -5.17, "lowest_empty": -1.16}}, {"molecules": 5, "per_nm2": 3.4, "is": "the full layer", "bonds_to_the_face": {"C–O": {"for_each_molecule": 1.0, "mean_Å": 1.39}}, "heights_Å": [2.8, 3.9, 4.8, 4.9, 5.4], "spacing_Å": 4.3, "hidden_share": 0.94, "widest_opening_Å": 1.2, "charge_e": 0.62, "protons_on_the_face": {"O–H": 1}, "dipole_e_Å": 0.09, "levels_from_the_vacuum_eV": {"highest_filled": -4.95, "lowest_empty": -1.13}}, {"molecules": 6, "per_nm2": 4.1, "is": "one more than the full layer", "bonds_to_the_face": {"C–O": {"for_each_molecule": 1.0, "mean_Å": 1.39}}, "heights_Å": [3.9, 4.4, 4.4, 4.6, 5.1, 6.0], "spacing_Å": 3.7, "hidden_share": 0.98, "widest_opening_Å": 0.6, "charge_e": 0.62, "dipole_e_Å": 0.07, "levels_from_the_vacuum_eV": {"highest_filled": -5.03, "lowest_empty": -1.13}}]}, "full_layer": {"criterion": "By our own criterion the layer is full once further molecules would each gain over 0.7 eV less than the first, on average. That includes 0.2 eV, as its first molecule lies deeper than in the separate calculation on the clean face. The rest is the least limit that we use.", "molecules": 5, "per_nm2": 3.4, "count_by_each_method_among_the_listed_coverages": {"r²SCAN+rVV10": 5, "rev-vdW-DF2": 5, "optB88-vdW": 5, "HSE06-D3(BJ)": 5, "ωB97M-V": 5}}, "values": [{"quantity": "the energy of adding the first molecule", "eV": {"r²SCAN+rVV10": -1.68, "rev-vdW-DF2": -1.61, "optB88-vdW": -1.79, "HSE06-D3(BJ)": -1.77, "ωB97M-V": -1.64}, "agreement": "The slab's 5 methods with dispersion agree on the sign, and span 0.18 eV, or 11% of r²SCAN+rVV10's value."}, {"quantity": "the mean energy of adding a molecule, up to the full layer", "eV": {"r²SCAN+rVV10": -1.46, "rev-vdW-DF2": -1.37, "optB88-vdW": -1.58, "HSE06-D3(BJ)": -1.5, "ωB97M-V": -1.46}, "agreement": "The slab's 5 methods with dispersion agree on the sign, and span 0.21 eV, or 14% of r²SCAN+rVV10's value."}], "structure": {"about": "The full layer as r²SCAN+rVV10 relaxed it, in Å, without the hydrogens on carbon. The vacuum lies along +z.", "cell_in_the_plane": [[12.05, 0.0], [-0.18, 12.04]], "molecules": ["C 13.22 3.42 19.70; C 13.52 4.79 19.08; C 13.07 4.87 17.66; C 11.93 5.41 17.22; C 10.87 6.09 18.02; C 9.63 5.22 18.22", "C 3.59 8.06 17.65; C 3.94 6.82 16.84; C 5.41 6.63 16.64; C 5.95 6.05 15.56; C 5.16 5.50 14.41; C 4.34 4.25 14.76", "C 9.24 1.96 20.26; C 8.15 1.31 19.40; C 8.14 1.79 17.98; C 7.19 2.55 17.44; C 5.98 3.12 18.12; C 4.73 2.26 17.91", "C 5.36 10.60 19.66; C 6.42 9.97 18.77; C 6.36 10.49 17.36; C 7.15 10.04 16.38; C 8.26 9.07 16.57; C 9.54 9.78 17.01", "C 12.82 -1.84 19.11; C 13.02 -0.37 18.76; C 11.94 0.15 17.87; C 12.07 0.50 16.59; C 13.32 0.50 15.78; C 13.87 1.90 15.54"], "atoms_of_the_face_that_they_are_bonded_to": "O 7.07 10.47 15.06; O 10.95 0.98 15.93; O 7.32 5.89 15.54; O 7.25 2.93 16.10; O 11.63 5.26 15.86"}, "notes_on_the_results": {"doubts": ["By r²SCAN+rVV10 this form wouldn't be taken up in 100 s at 100 Pa and then stay for a second, between 100 and 300 °C, so the layer may not form.", "The layer with a hole lies 0.3 eV above the best packing of as many molecules, and one of its face's atoms is 1.6 Å from its place on the clean face. So the hole may be more reactive than a site that was never filled."]}, "run_times": ["search for a layer's packing with the learned potential PET-MAD and D3(BJ), 6 runs (118 to 203 atoms): 422 to 1,348 s each on 32 vCPUs (AMD EPYC, Intel Xeon).", "r²SCAN+rVV10 relaxation, with the learned potential PET-MAD choosing the steps, 3 runs (101 to 165 atoms): 21 to 135 s each on 16 vCPUs (AMD EPYC).", "r²SCAN+rVV10 single point, with a search for lower electronic states, 9 runs (101 to 197 atoms): 80 to 163 s each on 16 vCPUs (AMD EPYC, Intel Xeon).", "anneals by molecular dynamics, and relaxations with a learned potential, and not DFT, 6 runs (117 to 197 atoms): 102 to 160 s each on one shared H100.", "r²SCAN+rVV10 start of a relaxation, with the learned potential PET-MAD choosing the steps, 30 runs (117 to 197 atoms): 46 to 182 s each on 16 vCPUs (AMD EPYC, Intel Xeon).", "r²SCAN+rVV10 relaxation of a molecule in the DFT code, with the learned potential PET-MAD choosing the steps (16 atoms): 64 s on 8 vCPUs (AMD EPYC).", "r²SCAN+rVV10 single point of a molecule in the DFT code, with a search for lower electronic states (16 atoms): 82 s on 8 vCPUs (AMD EPYC).", "search for a layer's weakest molecule with the learned potential PET-MAD and D3(BJ) (186 atoms): 161 s on 16 vCPUs (AMD EPYC).", "rev-vdW-DF2 single point, with a search for lower electronic states, 8 runs (101 to 197 atoms): 34 to 158 s each on 16 vCPUs (AMD EPYC, Intel Xeon).", "optB88-vdW single point, with a search for lower electronic states, 8 runs (101 to 197 atoms): 56 to 107 s each on 16 vCPUs (AMD EPYC, Intel Xeon).", "HSE06-D3(BJ) single point, with a search for lower electronic states, 8 runs (101 to 197 atoms): 15 to 21 s each on one H200.", "ωB97M-V single point, with a search for lower electronic states, 8 runs (101 to 197 atoms): 29 to 40 s each on one H200.", "rev-vdW-DF2 single point of a molecule in the DFT code, with a search for lower electronic states (16 atoms): 60 s on 8 vCPUs (AMD EPYC).", "optB88-vdW single point of a molecule in the DFT code, with a search for lower electronic states (16 atoms): 50 s on 8 vCPUs (AMD EPYC).", "HSE06-D3(BJ) single point of a molecule in the DFT code, with a search for lower electronic states (16 atoms): 47 s on 8 vCPUs (AMD EPYC).", "ωB97M-V single point of a molecule in the DFT code, with a search for lower electronic states (16 atoms): 217 s on 8 vCPUs (AMD EPYC)."]}